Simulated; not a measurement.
{"material": "Pm-3m PrB₆(111) on Pm-3m NdZn(111)", "family": "joints between two conductors", "design": {"substrate": "NdZn", "film": "PrB6", "fit": 1}, "method": "One abrupt interface between two stoichiometric slabs in vacuum, at 0 K, with the film strained to the substrate. Indices are on the axes of each space group's standard setting. Each crystal was relaxed beforehand in r²SCAN+rVV10 in VASP. The learned potential PET-MAD ranked its faces and endings, and with D3 chose the arrangement, and but for magnetic metals and some other magnets set the film's thinning and inner displacements and each slab's far face, which DFT holds as they are. r²SCAN+rVV10 in our DFT code (PAW, 480 eV, dipole correction) relaxed up to 6 Å on each side of the interface, and the same atoms of each slab alone, for up to three pairs of endings. The values are those of the pair with the highest work of separation less the cost of its two cuts, which is the potential's less what the bare slabs gain in DFT.", "check_against_measurements": {"summary": "The works were compared with published values for 30 pairs. The 6 pairs of solid elements, whose values rest on estimated surface energies, were 0.27 J/m² off (root mean square), but the 24 of a metal on a carbide, nitride or boride, mostly measured as liquid drops and then raised by 28% (the median by which the solid metals' calculated surface energies exceed their liquids' measured surface tensions), were 1.3 J/m² too high on average, and their differences hardly beat predicting none (1.15 against 1.26 J/m²). The work functions of 41 faces, nearly all of elements, were 0.31 eV off, and 0.11 eV too low on average. Works between other compounds, and the distance, are unchecked. About a fifth of the library was added after this comparison: most of its magnets, ordered alloys and semimetals, every crystal of over 24 atoms, and those with Pr, Nd or a noble gas.", "properties": {"work of separation": {"bar": "missed, with an error in a change of 1.18 J/m², against a bar of 0.45 and 1.44 for predicting no change", "least_change_taken_as_resolved": "1.45 J/m²"}, "contact potential": {"bar": "missed, with an error in a change of 0.41 eV, against a bar of 0.30 and 0.82 for predicting no change", "least_change_taken_as_resolved": "0.45 eV"}}}, "warnings": ["The 4f electrons of Pr and Nd are held in the core, as for a trivalent atom, by pslibrary's PAW files with an added f projector that was set by agreement with VASP.", "Nothing tests how far the two crystals would react in time, or whether this interface could be grown. Other faces, endings or oxygen contents can give very different values."], "caution": "Some of these results are doubtful; see the notes after them.", "substrate": {"formula": "NdZn", "space_group": "Pm-3m", "lattice_lengths_A": [3.652, 3.652, 3.652], "face": "(111)", "cells_in_the_ending": 1, "outer_planes_before_relaxing": "Zn, Nd at 1.1 Å, Zn at 2.1 Å", "on_the_relaxed_bare_face": "each element's outermost atom lies at a depth of 0.0 Å for Zn and 1.1 Å for Nd", "bare_work_function_eV": 3.68}, "film": {"formula": "PrB6", "space_group": "Pm-3m", "lattice_lengths_A": [4.135, 4.135, 4.135], "face": "(111)", "cells_in_the_ending": 1, "outer_planes_before_relaxing": "B₃, Pr at 0.5 Å, B₃ at 1.0 Å, B₃ at 2.4 Å", "on_the_relaxed_bare_face": "each element's outermost atom lies at a depth of 0.0 Å for B and 0.5 Å for Pr", "note": "The lattice lengths are the unstrained crystal's, and the bare levels the strained film's.", "bare_work_function_eV": 3.97}, "fit": "3 cells of PrB₆(111) on 4 of NdZn(111), with [11-2] along [10-1], in 92.4 Å² and 153 atoms; the film is strained by +2.0% and +2.0% in the plane and −1.3% along its normal", "values": {"work_of_separation_J_per_m2": 1.94, "shortest_distance_across_A": 2.16, "contact_potential_eV": 0.3}, "standard_errors": {}, "definitions": {"work_of_separation_J_per_m2": "The energy to part the interface into two relaxed slabs, with the film still strained.", "shortest_distance_across_A": "The shortest distance between an atom of the substrate and one of the film.", "contact_potential_eV": "The film's work function less the substrate's, on the bare faces that join."}, "search": ["the learned potential PET-MAD, with D3's dispersion, relaxed 32 placings of 2 pairs of endings, and has a work of separation of 1.97 J/m² for this one", "NdZn ends, before relaxing and in one cell of its face, in Zn, Nd at 1.1 Å, Zn at 2.1 Å", "PrB₆ ends, before relaxing and in one cell of its face, in B₃, Pr at 0.5 Å, B₃ at 1.0 Å, B₃ at 2.4 Å", "the potential has no spin, and was given La in place of Nd and La in place of Pr"], "other_endings": ["in the same DFT with NdZn ending in Nd, Zn at 1.1 Å, Nd at 2.1 Å, which ranks 0.19 J/m² behind: contact potential +1.48 eV and work of separation 1.76 J/m², with a bare work function of 2.49 eV for NdZn and B–Zn nearest across (its joined cell's furthest atom, of Nd, moved 1.48 Å; less sure, for a rearranged joined cell and a slab that may have changed form)"], "bonding": "shortest distance across 2.16 Å (B–Zn, the film's atom first); contacts within 1.17 times their covalent radii and 0.7 Å of both atoms' shortest: B–Zn 9.7 per nm² at 2.16–2.39 Å, B–Nd 17.3 per nm² at 2.59–3.31 Å, Pr–Nd 1.1 per nm² at 3.36 Å, Pr–Zn 2.2 per nm² at 3.54–3.75 Å", "structure": {"cell_A": [[10.329, 0.0, 0.0], [-5.165, 8.945, 0.0], [0.0, 0.0, 38.4]], "symbols": "Nd Zn Nd Zn Nd Zn Nd Zn Nd Zn Nd Zn Nd Zn Nd Zn Nd Zn Nd Zn Nd Zn Nd Zn Nd Zn Nd Zn Nd Zn Nd Zn Nd Zn Nd Zn Nd Zn Nd Zn Nd Zn Nd Zn Nd Zn Nd Zn B B B Pr B B B B B B Pr B B B B B B Pr B B B B B B Pr B B B B B B Pr B B B B B B Pr B B B B B B Pr B B B B B B Pr B B B B B B Pr B B B B B B Pr B B B B B B Pr B B B B B B Pr B B B B B B Pr B B B B B B Pr B B B B B B Pr B B B", "substrate_atoms": 48, "positions_from_the_learned_potential_A": [[5.15, 8.93, 7.42], [-0.01, 2.97, 8.39], [2.57, 1.48, 9.51], [5.16, 8.94, 10.52], [-0.0, 2.98, 11.68], [2.58, 1.49, 12.78], [10.33, 0.0, 13.83], [-0.11, 3.08, 15.01], [2.18, 1.45, 16.08], [4.41, 8.62, 17.54], [0.83, 2.16, 18.99], [3.56, 0.66, 18.89], [7.73, 4.46, 7.42], [-2.59, 7.44, 8.39], [-0.01, 5.95, 9.51], [7.74, 4.47, 10.52], [-2.58, 7.45, 11.68], [-0.0, 5.96, 12.78], [-2.58, 4.47, 13.83], [-2.39, 7.53, 15.02], [0.08, 5.84, 16.21], [-2.16, 4.07, 17.41], [-3.05, 7.09, 18.36], [1.55, 5.08, 18.85], [-0.01, 8.93, 7.42], [5.15, 2.97, 8.39], [7.74, 1.48, 9.51], [-0.0, 8.94, 10.52], [5.16, 2.98, 11.68], [7.75, 1.49, 12.78], [5.16, 0.0, 13.83], [4.92, 2.91, 15.42], [7.72, 1.49, 15.87], [4.77, 0.25, 16.73], [5.35, 3.45, 18.76], [8.13, 1.84, 18.78], [2.57, 4.46, 7.42], [2.57, 7.44, 8.39], [5.15, 5.95, 9.51], [2.58, 4.47, 10.52], [2.58, 7.45, 11.68], [5.16, 5.96, 12.78], [2.58, 4.47, 13.83], [2.64, 7.38, 15.43], [5.37, 6.04, 16.0], [2.89, 4.45, 16.88], [1.2, 8.18, 19.02], [3.84, 6.27, 18.7], [-0.19, 4.26, 30.97], [4.98, 8.86, 30.98], [3.57, 2.09, 30.97], [-2.39, 8.04, 30.58], [0.56, 2.96, 30.28], [0.56, 1.21, 30.28], [2.07, 2.09, 30.28], [1.57, 1.21, 28.8], [1.57, 2.96, 28.8], [0.05, 2.09, 28.8], [4.5, 2.08, 28.23], [-2.9, 8.94, 27.85], [-2.89, 7.16, 27.85], [-1.36, 8.05, 27.85], [-1.87, 7.17, 26.41], [-1.88, 8.94, 26.41], [-3.4, 8.05, 26.41], [1.06, 2.09, 25.91], [-1.18, 5.96, 25.43], [3.99, 1.21, 25.46], [5.53, 8.04, 25.44], [-0.15, 4.19, 24.01], [5.02, 8.94, 24.02], [3.48, 2.09, 24.05], [-2.38, 8.04, 23.48], [0.56, 2.99, 23.09], [0.57, 1.21, 23.08], [2.08, 2.09, 23.09], [1.58, 1.22, 21.62], [1.59, 3.0, 21.64], [0.04, 2.1, 21.66], [4.43, 2.03, 21.45], [2.26, 0.0, 20.67], [-2.84, 7.28, 20.91], [-1.37, 8.06, 20.65], [4.97, 7.24, 30.97], [4.98, 2.9, 30.98], [-1.6, 5.07, 30.97], [7.94, 2.08, 30.58], [5.72, 5.94, 30.28], [5.72, 4.2, 30.28], [7.23, 5.07, 30.28], [6.73, 4.19, 28.8], [6.73, 5.94, 28.8], [5.21, 5.07, 28.8], [-0.66, 5.06, 28.23], [7.43, 2.98, 27.85], [7.43, 1.2, 27.85], [8.97, 2.09, 27.85], [8.46, 1.2, 26.41], [8.45, 2.98, 26.41], [6.93, 2.08, 26.41], [6.23, 5.07, 25.91], [4.0, 8.94, 25.44], [-1.18, 4.19, 25.44], [5.53, 2.09, 25.45], [5.01, 7.16, 24.0], [5.03, 2.98, 24.03], [-1.69, 5.07, 24.0], [7.96, 2.09, 23.49], [5.7, 5.94, 23.03], [5.72, 4.19, 23.05], [7.23, 5.07, 23.04], [6.73, 4.21, 21.54], [6.74, 5.98, 21.59], [5.21, 5.05, 21.55], [-0.74, 5.1, 21.2], [7.5, 2.94, 20.79], [7.42, 1.26, 20.79], [8.94, 2.12, 20.83], [4.97, 1.27, 30.97], [-0.19, 5.88, 30.98], [3.57, 8.05, 30.97], [2.77, 5.06, 30.58], [0.56, 8.92, 30.28], [0.56, 7.18, 30.28], [2.07, 8.05, 30.28], [1.57, 7.17, 28.8], [1.57, 8.92, 28.8], [0.05, 8.05, 28.8], [4.5, 8.04, 28.23], [2.27, 5.96, 27.85], [2.27, 4.18, 27.85], [3.81, 5.07, 27.85], [3.3, 4.19, 26.41], [3.29, 5.96, 26.41], [1.76, 5.06, 26.41], [1.06, 8.05, 25.91], [4.0, 2.98, 25.46], [3.99, 7.16, 25.44], [0.36, 5.07, 25.44], [5.01, 1.19, 24.05], [-0.15, 5.95, 24.0], [3.48, 8.06, 24.02], [2.81, 5.09, 23.41], [0.54, 8.91, 23.09], [0.55, 7.15, 23.05], [2.08, 8.05, 23.08], [1.6, 7.17, 21.62], [6.73, 0.01, 21.66], [0.04, 8.05, 21.61], [4.55, 8.1, 21.22], [2.36, 6.0, 20.66], [2.32, 4.19, 20.71], [3.77, 5.05, 20.7]], "relaxed_positions_A": [[5.15, 8.93, 7.42], [-0.01, 2.97, 8.39], [2.57, 1.48, 9.51], [5.16, 8.94, 10.52], [-0.0, 2.98, 11.68], [2.58, 1.49, 12.78], [10.33, 0.0, 13.83], [-0.04, 3.12, 14.93], [2.37, 1.48, 15.91], [4.38, 8.56, 17.55], [0.96, 2.06, 18.93], [3.66, 0.67, 18.76], [7.73, 4.46, 7.42], [-2.59, 7.44, 8.39], [-0.01, 5.95, 9.51], [7.74, 4.47, 10.52], [-2.58, 7.45, 11.68], [0.0, 5.96, 12.78], [-2.58, 4.47, 13.83], [-2.49, 7.43, 14.82], [0.25, 5.96, 16.07], [-1.57, 3.98, 17.51], [-2.8, 7.13, 18.08], [1.26, 5.06, 18.74], [-0.01, 8.93, 7.42], [5.15, 2.97, 8.39], [7.74, 1.48, 9.51], [-0.0, 8.94, 10.52], [5.16, 2.98, 11.68], [7.75, 1.49, 12.78], [5.16, 0.0, 13.83], [5.05, 2.9, 15.1], [7.81, 1.56, 15.83], [5.0, 0.5, 16.7], [5.58, 3.52, 18.48], [8.25, 1.71, 18.68], [2.57, 4.46, 7.42], [2.57, 7.44, 8.39], [5.15, 5.95, 9.51], [2.58, 4.47, 10.52], [2.58, 7.45, 11.68], [5.16, 5.96, 12.78], [2.58, 4.47, 13.83], [2.6, 7.55, 14.82], [4.97, 6.07, 15.88], [2.78, 4.33, 16.92], [1.27, 8.13, 18.93], [3.74, 6.16, 18.61], [-0.16, 4.21, 30.78], [5.01, 8.82, 30.78], [3.6, 2.04, 30.78], [-2.36, 8.0, 30.38], [0.59, 2.91, 30.09], [0.59, 1.17, 30.08], [2.1, 2.04, 30.08], [1.6, 1.17, 28.6], [1.6, 2.92, 28.6], [0.08, 2.04, 28.61], [4.54, 2.03, 28.04], [-2.86, 8.89, 27.65], [-2.86, 7.12, 27.65], [-1.32, 8.01, 27.65], [-1.83, 7.12, 26.21], [-1.84, 8.89, 26.21], [-3.37, 8.0, 26.21], [1.1, 2.04, 25.71], [-1.14, 5.92, 25.26], [4.03, 1.16, 25.29], [5.57, 8.0, 25.27], [-0.12, 4.13, 23.84], [5.06, 8.89, 23.84], [3.52, 2.05, 23.87], [-2.34, 8.04, 23.24], [0.6, 2.93, 22.94], [0.62, 1.15, 22.93], [2.13, 2.05, 22.93], [1.63, 1.16, 21.47], [1.62, 2.97, 21.5], [0.07, 2.05, 21.52], [4.51, 2.03, 21.28], [2.31, -0.03, 20.45], [-2.81, 7.21, 20.67], [-1.32, 8.01, 20.45], [5.01, 7.19, 30.78], [5.01, 2.85, 30.78], [-1.56, 5.02, 30.78], [7.97, 2.03, 30.38], [5.76, 5.89, 30.09], [5.76, 4.15, 30.08], [7.27, 5.02, 30.08], [6.76, 4.15, 28.6], [6.77, 5.9, 28.6], [5.25, 5.02, 28.61], [-0.63, 5.02, 28.04], [7.47, 2.93, 27.65], [7.47, 1.15, 27.65], [9.01, 2.04, 27.65], [8.5, 1.16, 26.21], [8.49, 2.93, 26.21], [6.96, 2.04, 26.21], [6.26, 5.02, 25.71], [4.03, 8.89, 25.27], [-1.15, 4.14, 25.27], [5.57, 2.05, 25.29], [5.05, 7.11, 23.83], [5.06, 2.94, 23.86], [-1.66, 5.02, 23.83], [8.02, 2.05, 23.29], [5.73, 5.91, 22.88], [5.74, 4.14, 22.9], [7.27, 5.02, 22.88], [6.75, 4.16, 21.39], [6.77, 5.95, 21.44], [5.21, 5.0, 21.41], [-0.8, 5.04, 21.02], [7.51, 2.89, 20.62], [7.47, 1.21, 20.65], [8.98, 2.07, 20.68], [5.01, 1.23, 30.78], [-0.15, 5.83, 30.78], [3.6, 8.01, 30.78], [2.81, 5.01, 30.38], [0.59, 8.87, 30.09], [0.59, 7.13, 30.08], [2.1, 8.01, 30.08], [1.6, 7.13, 28.6], [1.6, 8.88, 28.6], [0.08, 8.01, 28.61], [4.54, 8.0, 28.04], [2.3, 5.91, 27.65], [2.3, 4.13, 27.65], [3.84, 5.03, 27.65], [3.33, 4.14, 26.21], [3.32, 5.91, 26.21], [1.8, 5.02, 26.21], [1.1, 8.01, 25.71], [4.04, 2.94, 25.29], [4.03, 7.12, 25.27], [0.39, 5.03, 25.27], [5.05, 1.14, 23.87], [-0.12, 5.9, 23.82], [3.52, 8.01, 23.84], [2.82, 5.04, 23.2], [0.57, 8.87, 22.93], [0.58, 7.1, 22.89], [2.12, 8.0, 22.92], [1.64, 7.12, 21.47], [6.78, -0.03, 21.51], [0.06, 8.0, 21.46], [4.64, 8.04, 21.05], [2.35, 5.94, 20.47], [2.3, 4.16, 20.53], [3.81, 4.96, 20.5]], "largest_force_eV_per_A": 0.073}, "notes_on_the_results": {"warnings": ["The joined cell has rearranged, moving an atom of Nd in NdZn by 1.7 Å, and another search could end elsewhere.", "Alone, the slab of NdZn has rearranged, moving an atom of Zn by 3.2 Å. Its bare levels are that slab's, and the work is measured against it."]}, "run_times": ["structure search with the learned potential PET-MAD and D3 (153 atoms): 330 s on 16 vCPUs (AMD EPYC).", "r²SCAN+rVV10 relaxation of a slab in our DFT code, 5 runs (48 to 153 atoms): 86 to 539 s each on 16 vCPUs (AMD EPYC, Intel Xeon).", "r²SCAN+rVV10 single point of a slab in our DFT code, 5 runs (48 to 153 atoms): 40 to 313 s each on 16 vCPUs (AMD EPYC, Intel Xeon)."]}